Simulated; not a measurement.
{"formula": "Rb2LiPdF6", "space_group": "I4/mmm", "property": "relaxed structure and formation energy", "method": {"name": "r²SCAN", "program": "dft", "known_error": "On oxides and halides in our tests, it missed measured formation enthalpies by 0.07 eV per atom and volumes by 1% on average. Its competing phases and elements may have used any of our builds. Put on one zero, their energies agreed within 0.13 meV per atom in nine of ten, but about one magnetic run in fifty ended in another state."}, "notes": ["A learned potential took the relaxation's first steps, and DFT finished it. No distortion of lower symmetry was looked for, except any that an order of spins or orbitals brings, so the crystal may be unstable against one.", "The hull is built from a list of measured and predicted phases of these elements, in the same method. Most of those were relaxed by a learned potential and then loosely by DFT, which in a few left the potential's cell as it was.", "In our tests the cohesive energies of 22 transition metals missed by 0.4 eV per atom on average, and a compound carries its elements' errors in proportion.", "A label such as F1 counts that element's sites, in the structure's order.", "The formation energy is relative to bcc Rb, bcc Li, fcc Pd (ferromagnetic in r²SCAN, unlike the real metal; the moments lower that metal by about 10 meV per Pd atom) and F₂ molecules.", "Its gap is called direct or indirect in the zone of the magnetic cell, which is twice as large as the crystal's primitive cell and folds its bands.", "r²SCAN can choose the wrong magnetic order, or give one to a crystal that really has none."], "caution": "Some of these results are doubtful; see the notes after them.", "structure": {"cell": {"a": 5.852, "c": 8.336}, "sites": [["Rb", "4d", 0, 0.5, 0.25], ["Li", "2a", 0, 0, 0], ["Pd", "2b", 0, 0, 0.5], ["F", "4e", 0, 0, 0.236], ["F", "8h", 0.262, 0.262, 0]], "relaxed_in": "r²SCAN", "before_relaxation": {"source": "a calculated one from the Alexandria database", "space_group": "I4/mmm", "cell": {"a": 5.98, "c": 8.458}, "sites": [["Rb", "4d", 0, 0.5, 0.25], ["Li", "2a", 0, 0, 0], ["Pd", "2b", 0, 0, 0.5], ["F", "4e", 0, 0, 0.267], ["F", "8h", 0.2479, 0.2479, 0]]}}, "values": {"formation_energy_eV_per_atom": -2.506, "energy_above_hull_meV_per_atom": 13, "cohesive_energy_eV_per_atom": 3.75, "band_gap_eV": 1.11, "gap_is_direct": false, "least_direct_gap_eV": 1.15, "density_g_per_cm3": 4.63, "volume_Å3_per_atom": 14.27, "magnetic_order": "antiferromagnetic", "kind_of_order_is_decided_in_this_method": true, "net_moment_μB_per_formula_unit": 0.0, "dimensions_of_bonding": 3, "is_polar": false, "nearest_neighbours_Å": {"Li–F": 1.97, "Pd–F": 1.97, "Rb–F": 2.93}, "neighbours": {"Rb": "12 F (4 at 2.93 and 8 at 2.94 Å) [RbF₁₂ cuboctahedron]", "Li": "6 F (2 at 1.97 and 4 at 2.17 Å) [LiF₆ octahedron, uneven bonds]", "Pd": "6 F (4 at 1.97 and 2 at 2.20 Å)", "F1": "1 Li at 1.97 Å, 1 Pd at 2.20 Å and 4 Rb at 2.93 Å", "F2": "1 Pd at 1.97 Å, 1 Li at 2.17 Å and 4 Rb at 2.94 Å"}, "shortest_distances_of_other_pairs_Å": {"Rb–Li": 3.59, "Rb–Pd": 3.59}, "lowest_mixture_of_other_formulas": [{"formula": "Rb2PdF6", "space_group": "Fm-3m", "share_of_atoms": 0.45, "formation_energy_eV_per_atom": -2.34, "structure_is_from": "the Materials Project"}, {"formula": "Rb2PdF4", "space_group": "P4/mmm", "share_of_atoms": 0.35, "formation_energy_eV_per_atom": -2.378, "structure_is_from": "OQMD"}, {"formula": "LiF", "space_group": "Fm-3m", "share_of_atoms": 0.2, "formation_energy_eV_per_atom": -3.171, "structure_is_from": "the Materials Project"}], "energy_above_that_mixture_meV_per_atom": 13}, "notes_on_the_results": {"notes": ["Through its 6 F, Li shares corners with 6 Pd. Through its 6 F, Pd shares corners with 6 Li. That count leaves out Rb.", "Another structure of this formula, one from the Materials Project in space group Fm-3m, lies 6 meV per atom above the crystal.", "Without a U, the gap in r²SCAN of a compound with moments on an open d shell can be several times too narrow."]}, "run_times": {"relaxation_and_ground_state": ["The learned potential PET-MAD, first guess at the structure, which DFT may not use (10 atoms): 14 s on 4 vCPUs (AMD EPYC).", "r²SCAN single point, 8 runs: from 9 s (10 atoms, 5×5×5 k-mesh, light settings) to 56 s (20 atoms, 64 k-points, spin-polarised, light settings) on 4 vCPUs (Intel Xeon), summing to 3.0 min.", "r²SCAN single point (20 atoms, 64 k-points, spin-polarised, light settings): 8 s on 16 vCPUs (Intel Xeon).", "r²SCAN relaxation (10 atoms, 5×5×5 k-mesh, spin-polarised, 8 steps): 36 s on 4 vCPUs (Intel Xeon).", "r²SCAN relaxation, 4 runs (spin-polarised): from 8 s (10 atoms, 7×7×7 k-mesh, 2 steps) to 64 s (20 atoms, 192 k-points, 11 steps) on 16 vCPUs (Intel Xeon), summing to 1.7 min.", "r²SCAN single point with band energies, 2 runs (20 atoms, 192 k-points, spin-polarised): 8 s (bands at 19 k-points) and 24 s (bands at 58 k-points) on 16 vCPUs.", "Together these used 53 vCPU-minutes."]}}